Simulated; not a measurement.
{"formula": "FePt2O6", "space_group": "P-31m", "property": "plasma frequency and Fermi velocity", "method": {"name": "r²SCAN", "program": "The DFT code and BoltzTraP2 26.3.1", "known_error": "In our tests on 28 metals, its plasma frequencies missed the measured ones by 13% in the median and were mostly too high, most of all in the magnets Fe and FeSn, at 1.7 and 2.6 times the measured."}, "notes": ["BoltzTraP2 interpolated the bands from 988 irreducible k-points. The sums over the Fermi surface are at 300 K, without spin–orbit coupling. The plasma frequency is Drude's, unscreened. All electrons are taken to have one mean free path λ, which isn't calculated. Correlations that make electrons heavier are left out.", "These are the figures of the magnetic order that is given, and can change much with that order.", "The remaining notes are on the crystal's structure and ground state.", "Without a U, r²SCAN can turn an insulating oxide or halide with moments into a metal.", "r²SCAN can give a metal moments that are too large, or that the real one lacks, and can choose the wrong order."], "caution": "The crystal's structure or ground state is in some doubt; see the notes after the results.", "structure": {"cell": {"a": 5.107, "c": 4.249}, "sites": [["Fe", "1a", 0, 0, 0], ["Pt", "2d", "1/3", "2/3", 0.5], ["O", "6k", 0.34, 0, 0.251]], "relaxed_in": "r²SCAN", "starting_structure": "a calculated one from the Alexandria database"}, "values": {"plasma_frequency_eV": 1.03, "rms_fermi_velocity_1e5_m_per_s": 1.09, "resistivity_times_mean_free_path_1e-16_ohm_m2": 54.8, "lowest_plasma_frequency_eV": 0.91, "highest_plasma_frequency_eV": 1.24, "resistivity_times_mean_free_path_along_best_axis_1e-16_ohm_m2": 38.6, "resistivity_times_mean_free_path_along_worst_axis_1e-16_ohm_m2": 69.4, "spin_polarisation_of_current_percent": -98}, "ground_state": {"method": "r²SCAN", "program": "dft", "energy_above_hull_meV_per_atom": 101, "magnetic_order": "ferrimagnetic"}, "notes_on_the_results": {"notes": ["The plasma frequency is 0.91 eV in the ab plane and 1.24 along c, with a root mean square of 1.03.", "The resistivity times λ is 69.4 × 10⁻¹⁶ Ω m² in the ab plane and 38.6 along c, with a harmonic mean of 54.8.", "The mean plasma frequency is 0.10 eV for the majority spin and 1.03 eV for the minority spin, which add in squares. In these sums the two spins have 0.01 and 0.36 states per eV and atom, with root-mean-square velocities of 0.72 and 1.10 × 10⁵ m/s. With one relaxation time, the current's spin polarisation is 98%, in favour of the minority spin.", "The remaining notes are on the crystal's structure and ground state.", "The Fe ions lie on a symmetry axis and, by a rough count from the net moment, may have their d level partly filled. Uniform strains that split it led to no clearly lower state, but no run started from a Jahn–Teller distortion that alternates from ion to ion. So r²SCAN could have missed a gap that needs such a distortion, or an order of the orbitals or charges.", "Spin–orbit coupling takes the ground state's density of states at the Fermi level from 0.43 to 0.65 per eV per atom. So large a change may come from a sharp peak, and is then unreliable."]}, "run_times": {"this_property": ["r²SCAN single point with band energies, 8 runs (18 atoms, 600 k-points, spin-polarised): from 23 s (bands at 62 k-points) to 58 s (bands at 320 k-points) on 16 vCPUs (AMD EPYC), summing to 5.5 min.", "BoltzTraP2, band interpolation and Boltzmann transport, 4 runs (18 atoms, 11 bands): from 4 s (357 irreducible k-points) to 8 s (988 irreducible k-points) on 4 vCPUs, summing to 22 s.", "Together these used 89 vCPU-minutes."]}}